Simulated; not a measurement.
{"formula": "Sr2Ag4AuZn3", "space_group": "P-4m2", "property": "plasma frequency and Fermi velocity", "method": {"name": "r²SCAN", "program": "The DFT code and BoltzTraP2 26.3.1", "known_error": "In our tests on 28 metals, its plasma frequencies missed the measured ones by 13% in the median and were mostly too high, most of all in the magnets Fe and FeSn, at 1.7 and 2.6 times the measured."}, "notes": ["BoltzTraP2 interpolated the bands from 234 irreducible k-points. The sums over the Fermi surface are at 300 K, without spin–orbit coupling. The plasma frequency is Drude's, unscreened. All electrons are taken to have one mean free path λ, which isn't calculated. Correlations that make electrons heavier are left out."], "values": {"plasma_frequency_eV": 5.37, "rms_fermi_velocity_1e5_m_per_s": 7.51, "resistivity_times_mean_free_path_1e-16_ohm_m2": 13.7, "lowest_plasma_frequency_eV": 4.63, "highest_plasma_frequency_eV": 5.7, "resistivity_times_mean_free_path_along_best_axis_1e-16_ohm_m2": 12.2, "resistivity_times_mean_free_path_along_worst_axis_1e-16_ohm_m2": 18.4}, "structure": {"cell": {"a": 4.608, "c": 10.414}, "sites": [["Sr", "2g", 0, 0.5, 0.2537], ["Ag", "1a", 0, 0, 0], ["Ag", "1b", 0.5, 0.5, 0], ["Ag", "2g", 0, 0.5, 0.6396], ["Au", "1c", 0.5, 0.5, 0.5], ["Zn", "1d", 0, 0, 0.5], ["Zn", "2g", 0, 0.5, 0.8834]], "relaxed_in": "r²SCAN", "starting_structure": "a calculated one from the Alexandria database"}, "ground_state": {"method": "r²SCAN", "program": "dft", "energy_above_hull_meV_per_atom": 83, "magnetic_order": "none"}, "notes_on_the_results": {"notes": ["The plasma frequency is 5.70 eV in the ab plane and 4.63 along c, with a root mean square of 5.37. On their own k-mesh, these sums have 0.43 states per eV and atom at the Fermi level.", "The resistivity times λ is 12.2 × 10⁻¹⁶ Ω m² in the ab plane and 18.4 along c, with a harmonic mean of 13.7."]}, "run_times": {"this_property": ["r²SCAN single point with band energies (10 atoms, 196 k-points, bands at 42 k-points): 42 s on 4 vCPUs (Intel Xeon).", "r²SCAN single point with band energies, 4 runs (10 atoms, 196 k-points): from 13 s (bands at 105 k-points) to 28 s (bands at 320 k-points) on 16 vCPUs (AMD EPYC), summing to 92 s.", "BoltzTraP2, band interpolation and Boltzmann transport, 3 runs (10 atoms, 9 bands): from 9 s (42 irreducible k-points) to 11 s (105 irreducible k-points) on 4 vCPUs (AMD EPYC), summing to 30 s.", "Together these used 29 vCPU-minutes."]}}